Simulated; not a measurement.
{"formula": "C22H26Br2N2O2", "space_group": "P-1", "property": "band gap", "method": {"name": "HSE06, without phonons or spin–orbit coupling, but for the values that name the coupling", "program": "dft", "known_error": ""}, "notes": ["HSE06's band edges were sought on its k-mesh, at points where the ground state's bands lie at or near their edges, and where its own levels pointed to a narrower gap. So a place that symmetry doesn't fix is usually taken from those bands, and is only rough.", "Coordinates of k are in the reciprocal axes of the conventional cell."], "values": {"band_gap_eV": 3.65, "gap_type": "indirect", "valence_top_at": "Γ", "conduction_bottom_at": "zone-boundary point k = (0.5, 0.5, 0.5)", "least_direct_gap_eV": 3.71, "least_direct_gap_at": "near k = (0.23, 0.35, 0.1)", "band_gap_with_spin_orbit_eV": 3.65}, "structure": {"cell": {"a": 7.958, "b": 8.223, "c": 9.282, "alpha": 66.04, "beta": 66.67, "gamma": 88.84}, "sites": [["C", "2i", 0.0194, 0.306, 0.4415], ["C", "2i", 0.0389, 0.1467, 0.5645], ["C", "2i", 0.1208, 0.9639, 0.2761], ["C", "2i", 0.1728, 0.4089, 0.2892], ["C", "2i", 0.2145, 0.0909, 0.5293], ["C", "2i", 0.2702, 0.2092, 1.0013], ["C", "2i", 0.302, 0.1443, 0.8614], ["C", "2i", 0.3466, 0.3569, 0.2556], ["C", "2i", 0.3671, 0.1972, 0.3738], ["C", "2i", 0.4173, 0.4424, 0.5852], ["C", "2i", 0.4638, 0.265, 0.6895], ["H", "2i", 0.1161, 0.6539, 0.5335], ["H", "2i", 0.1088, 0.8852, 0.7466], ["H", "2i", 0.175, 0.1395, 0.8426], ["H", "2i", 0.2563, 0.9225, 0.2608], ["H", "2i", 0.2527, 0.3509, 0.9542], ["H", "2i", 0.302, 0.4134, 0.558], ["H", "2i", 0.3288, 0.0054, 0.9091], ["H", "2i", 0.393, 0.1984, 0.0293], ["H", "2i", 0.3683, 0.52, 0.6618], ["H", "2i", 0.4202, 0.7051, 0.2843], ["H", "2i", 0.4665, 0.4398, 0.1369], ["H", "2i", 0.5015, 0.1545, 0.3488], ["H", "2i", 0.4863, 0.8083, 0.3911], ["O", "2i", 0.2359, 0.9372, 0.6423], ["N", "2i", 0.1048, 0.1061, 0.1585], ["Br", "2i", 0.1456, 0.6224, 0.1186]], "relaxed_in": "r²SCAN+rVV10", "starting_structure": "a measured one from the Crystallography Open Database"}, "ground_state": {"method": "r²SCAN+rVV10", "program": "dft", "energy_above_hull_meV_per_atom": 205, "band_gap_eV": 2.85, "magnetic_order": "none"}, "notes_on_the_results": {"notes": ["Spin–orbit coupling doesn't change the gap in r²SCAN on this structure, and so is taken not to change HSE06's.", "The remaining notes are on the crystal's structure and ground state.", "Its volume ends 6% smaller than in the measured structure from which it began. The calculation leaves out thermal and zero-point expansion."]}, "run_times": {"this_property": ["HSE06 single point with band energies (54 atoms, 3×3×3 k-mesh, bands at 8 k-points): 27 s on 32 vCPUs (AMD EPYC).", "r²SCAN single point, 2 runs (54 atoms): 5 s (3×3×3 k-mesh) and 16 s (96 k-points) on 16 vCPUs (AMD EPYC).", "r²SCAN single point with band energies, 3 runs (54 atoms, 3×3×3 k-mesh): from 8 s (bands at 15 k-points) to 17 s (bands at 107 k-points) on 16 vCPUs (AMD EPYC), summing to 35 s.", "r²SCAN+SOC single point with band energies (54 atoms, 3×3×3 k-mesh, with a search for the band edges over many further k-points): 21 s on 16 vCPUs (AMD EPYC).", "Together these used 35 vCPU-minutes.", "Of these, the runs added for a study of the band edges with spin–orbit coupling (methods run: r²SCAN, r²SCAN+SOC) used 21 vCPU-minutes.", "A calculation may also rest on runs that weren't added for it."]}}